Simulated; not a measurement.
{"formula": "Ba5(PO4)3F", "space_group": "P6_3/m", "property": "relaxed structure and formation energy", "method": {"name": "r²SCAN", "program": "dft", "known_error": "On oxides and halides in our tests, it missed measured formation enthalpies by 0.07 eV per atom and volumes by 1% on average. Its competing phases and elements may have used any of our builds. Put on one zero, their energies agreed within 0.13 meV per atom in nine of ten, but about one magnetic run in fifty ended in another state."}, "notes": ["A learned potential took the relaxation's first steps, and DFT finished it. No distortion of lower symmetry was looked for, except any that an order of spins or orbitals brings, so the crystal may be unstable against one.", "The hull is built from a list of measured and predicted phases of these elements, in the same method. Most of those were relaxed by a learned potential and then loosely by DFT, which in a few left the potential's cell as it was.", "A label such as Ba1 counts that element's sites, in the structure's order.", "The formation energy is relative to bcc Ba, black P (measured enthalpies usually start from red P or else from white P, which lies higher), O₂ molecules and F₂ molecules.", "The relaxed crystal is itself among the listed phases, one from the Materials Project.", "The gap in r²SCAN is typically 20 to 30% too narrow, by our tests."], "values": {"formation_energy_eV_per_atom": -3.229, "energy_above_hull_meV_per_atom": 0, "cohesive_energy_eV_per_atom": 5.86, "band_gap_eV": 5.87, "gap_is_direct": false, "least_direct_gap_eV": 5.9, "density_g_per_cm3": 4.72, "volume_Å3_per_atom": 16.6, "magnetic_order": "none", "dimensions_of_bonding": 3, "is_polar": false, "nearest_neighbours_Å": {"P–O": 1.55, "Ba–F": 2.55, "Ba–O": 2.66}, "neighbours": {"Ba1": "9 O (3 at 2.71, 3 at 2.75 and 3 at 3.05 Å)", "Ba2": "1 F at 2.55 Å and 6 O at 2.66 to 2.90 Å [distorted BaFO₆ pentagonal bipyramid; 3 more O at 3.54 to 3.62 Å]", "P": "4 O at 1.55 Å", "O1 and O2": "1 P at 1.55 Å and 3 Ba at 2.66 to 2.90 Å", "O3": "1 P at 1.55 Å and 3 Ba (1 at 2.74, 1 at 2.84 and 1 at 3.05 Å)", "F": "3 Ba at 2.55 Å"}, "shortest_distances_of_other_pairs_Å": {"Ba–Ba": 3.88}, "lowest_mixture_of_other_formulas": [{"formula": "Ba3(PO4)2", "space_group": "R-3m", "share_of_atoms": 0.929, "formation_energy_eV_per_atom": -3.151, "structure_is_from": "the Materials Project"}, {"formula": "BaF2", "space_group": "Fm-3m", "share_of_atoms": 0.071, "formation_energy_eV_per_atom": -4.183, "structure_is_from": "the Materials Project"}], "energy_above_that_mixture_meV_per_atom": -5}, "structure": {"cell": {"a": 10.186, "c": 7.757}, "sites": [["Ba", "4f", "1/3", "2/3", 0.0001], ["Ba", "6h", 0.2597, 0.0193, 0.25], ["P", "6h", 0.0339, 0.6317, 0.25], ["O", "6h", 0.1194, 0.5417, 0.25], ["O", "6h", 0.4797, 0.3406, 0.25], ["O", "12i", 0.0812, 0.734, 0.0881], ["F", "2a", 0, 0, 0.25]], "relaxed_in": "r²SCAN", "before_relaxation": {"source": "a calculated one from the Alexandria database", "space_group": "P6_3/m", "cell": {"a": 10.33, "c": 7.827}, "sites": [["Ba", "4f", "1/3", "2/3", 0.0007], ["Ba", "6h", 0.2584, 0.0166, 0.25], ["P", "6h", 0.0326, 0.6318, 0.25], ["O", "6h", 0.1174, 0.5418, 0.25], ["O", "6h", 0.4778, 0.338, 0.25], ["O", "12i", 0.0808, 0.7338, 0.0882], ["F", "2a", 0, 0, 0.25]]}}, "notes_on_the_results": {"notes": ["Through its 9 O, Ba1 shares faces with 2 Ba, edges with 6 Ba and 3 P, and corners with 3 P. Through its 6 O and 1 F, Ba2 shares edges with 4 Ba and 1 P, and corners with 6 Ba and 4 P. Through its 4 O, P shares edges with 3 Ba, and corners with 6 Ba.", "No other structure of this formula was found to lie lower.", "No moments survive from a start with parallel spins.", "The band gap is indirect, from M to Γ. The least direct gap lies at Γ."]}, "run_times": {"relaxation_and_ground_state": ["The learned potential PET-MAD, first guess at the structure, which DFT may not use (42 atoms): 16 s on 4 vCPUs (Intel Xeon).", "r²SCAN single point, 2 runs (42 atoms): 13 s (80 k-points) and 14 s (3×3×3 k-mesh, spin-polarised) on 16 vCPUs (AMD EPYC).", "r²SCAN relaxation (42 atoms, 3×3×3 k-mesh, 5 steps): 16 s on 16 vCPUs (AMD EPYC).", "r²SCAN single point with band energies, 2 runs (42 atoms, 3×3×3 k-mesh): 12 s (bands at 28 k-points) and 15 s (bands at 16 k-points) on 16 vCPUs (AMD EPYC).", "Together these used 20 vCPU-minutes."]}}